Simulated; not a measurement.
{"formula": "LaCoSeO6", "space_group": "P312", "property": "band gap", "method": {"name": "HSE06, without phonons or spin–orbit coupling, but for the values that name the coupling", "program": "dft", "known_error": "In our tests on eight compounds of Cr, Fe, Co or Ni without moments, HSE06's gap was always wider than the measured one, by 0.5 to 2.3 eV, about as much as it lay above plain r²SCAN's."}, "notes": ["If this gap lies between the filled and the empty d levels of Co, HSE06 may overstate it, since in pyrite it sets such levels over 1 eV farther apart than GW does (Zhang and Jiang, 2021, Front. Chem. 9, 747972).", "HSE06's band edges were sought on its k-mesh, at points where the ground state's bands lie at or near their edges, and where its own levels pointed to a narrower gap. So a place that symmetry doesn't fix is usually taken from those bands, and is only rough.", "Coordinates of k are in the reciprocal axes of the conventional cell."], "structure": {"cell": {"a": 4.898, "c": 5.225}, "sites": [["La", "1a", 0, 0, 0], ["Co", "1d", "1/3", "2/3", 0.5], ["Se", "1f", "2/3", "1/3", 0.5], ["O", "6l", 0.383, 0.0144, 0.6968]], "relaxed_in": "r²SCAN+U (U = 2.3 eV on Co)", "starting_structure": "a guess, made by putting other elements into another crystal's structure, and relaxing or resizing it with learned potentials"}, "values": {"band_gap_eV": 4.31, "gap_type": "direct", "valence_top_at": "near k = (0.33, 0.33, 0.08)", "conduction_bottom_at": "near k = (0.33, 0.33, 0.08)", "least_direct_gap_eV": 4.31, "band_gap_with_spin_orbit_eV": 4.28}, "ground_state": {"method": "r²SCAN+U", "program": "dft", "energy_above_hull_meV_per_atom": 38, "band_gap_eV": 2.97, "magnetic_order": "none"}, "notes_on_the_results": {"notes": ["The gap with spin–orbit coupling is HSE06's, less the 0.03 eV that the coupling takes from the gap in r²SCAN on this structure."]}, "run_times": {"this_property": ["HSE06 single point with band energies (9 atoms, 96 k-points, bands at 3 k-points): 21 s on 16 vCPUs (AMD EPYC).", "r²SCAN single point, 2 runs (9 atoms): 7 s (96 k-points) and 11 s (448 k-points) on 4 vCPUs (AMD EPYC).", "r²SCAN single point with band energies, 2 runs (9 atoms, 96 k-points): 9 s (bands at 26 k-points) and 14 s (bands at 96 k-points) on 4 vCPUs (AMD EPYC).", "r²SCAN+SOC single point with band energies (9 atoms, 96 k-points, with a search for the band edges over many further k-points): 15 s on 16 vCPUs (AMD EPYC).", "Together these used 12 vCPU-minutes.", "Of these, the runs added for a hybrid functional (methods run: HSE06) used 5.6 vCPU-minutes.", "Of these, the runs added for a study of the band edges with spin–orbit coupling (methods run: r²SCAN, r²SCAN+SOC) used 6.7 vCPU-minutes.", "A calculation may also rest on runs that weren't added for it."]}}